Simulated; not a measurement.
{"series": "MoO2F2* + Zn* → MoO2F* + ZnF* on Mo(110)", "what_changes": "the layer that covers the face", "about": "These values are gathered from the members' own records, and the series may have further members that aren't given here. A pair of members is compared in the methods that have both. The methods disagree on it if two put it in opposite orders, each by more than any stated margin, and it's otherwise too close to tell if one is within that margin. Signs are counted likewise. A percentage is null where the mean size is within the margin. Agreement between methods doesn't show that they're right.", "quantities": [{"quantity": "the top above the reactants, in eV", "methods_and_checks": ["Plane-wave PAW DFT. rev-vdW-DF2 made the structures and vibrations, from starts that learned potentials proposed, and r²SCAN+rVV10, optB88-vdW and RPBE are single points on those structures. optB88-vdW is close kin to rev-vdW-DF2, so their agreement shows little. RPBE has no dispersion, so it binds large fragments too weakly, to the slab and to each other. A star marks what is adsorbed. Energies are electronic, with no zero-point energy unless they say so. PET-MAD ran with D3 dispersion. A covered cell keeps its whole layer, and no barrier to getting through that is counted. Against 15 barriers of small molecules on Ru, Rh, Ir and NiAl, derived from measurements (three are those of functionals that match molecular beams, one of them RPBE), the mean absolute error was 0.41 eV (46% of the mean size) in rev-vdW-DF2, 0.50 (55%) in r²SCAN+rVV10, 0.35 (39%) in optB88-vdW and 0.16 (18%) in RPBE. On average rev-vdW-DF2 put the 7 from the gas 0.56 eV (77%) too low, the 5 splittings on the surface 0.29 eV (31%) too low and the 3 recombinations 0.28 eV (22%) too high. In rev-vdW-DF2, 29 differences between them of over 0.2 eV (0.87 on average) were 58% off, and 86% had the right sign. So rev-vdW-DF2 missed our pass mark (0.2 eV and 25%, with differences under 50% off and 85% right in sign). RPBE met it. Trends between faces are barely tested. No measured case had a halogen, a precursor or a large ligand, or was on Mo or a silicide. That check is of clean faces. Among spectators only two values were checked, water's binding among O on Ru and CO's barrier to burning among O on Rh (with 0.44 of a layer, against the measured 0.5), and the mean absolute error was 0.18 eV (20% of the mean size) in rev-vdW-DF2, 0.33 (37%) in r²SCAN+rVV10, 0.18 (21%) in optB88-vdW and 0.27 (30%) in RPBE. These are too few for a pass."], "members": [{"member": "none", "r²SCAN+rVV10": 0.87, "optB88-vdW": 0.91, "RPBE": 0.66}, {"member": "Zn*, 16 in the cell, or 14.3 a nm²", "note": "On the lowest proposed path DFT couldn't converge this step's saddle, so the barrier is only an estimate, which may be too high or too low. Its own record lists doubts.", "r²SCAN+rVV10": 0.16, "RPBE": 0.3}]}]}